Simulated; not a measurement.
{"formula": "Ti2NbZn3", "space_group": "P4/mmm", "property": "magnetic moments under pressure", "method": {"name": "r²SCAN, from cells of slightly less and more volume with the shape and atoms relaxed, at 0 K", "program": "dft", "known_error": "In our tests of r²SCAN on three strongly magnetic metals, the net moment's fall with pressure was within 12% of the measured one in two of them, but three times too small in YFe₂, and in 29 crystals whose d ln m/d ln V was 1 or more, another meta-GGA found no magnetic order in half, and typically differed by a factor of two in the rest."}, "notes": ["The remaining notes are on the crystal's structure and ground state.", "r²SCAN can give a metal moments that are too large, or that the real one lacks, and can choose the wrong order."], "caution": "The crystal's structure or ground state is in some doubt; see the notes after the results.", "structure": {"cell": {"a": 2.827, "c": 11.658}, "sites": [["Ti", "2g", 0, 0, 0.3344], ["Nb", "1a", 0, 0, 0], ["Zn", "1d", 0.5, 0.5, 0.5], ["Zn", "2h", 0.5, 0.5, 0.1701]], "relaxed_in": "r²SCAN", "starting_structure": "a calculated one from the Alexandria database"}, "values": {"log_moment_slope_with_log_volume": 0.91, "hydrostatic_bulk_modulus_GPa": 128}, "ground_state": {"method": "r²SCAN", "program": "dft", "energy_above_hull_meV_per_atom": 21, "magnetic_order": "antiferromagnetic", "kind_of_order_is_decided_in_this_method": false}, "notes_on_the_results": {"notes": ["With 2% less and more volume (steps of 0.02 in ln V), and the shape and atoms relaxed, in the same magnetic order, the pressure changes by +2.67 and −2.45 GPa, which is a bulk modulus of 128 GPa. Each 1% of volume changes a by 0.33% and c by 0.34%.", "The integral of the spin density's size, which is 0.33 μB per atom, changes by −1.76% when squeezed and by +1.89% when stretched, so d ln m/d ln V is 0.91.", "The remaining notes are on the crystal's structure and ground state.", "The magnetic order is undecided, since the lowest states are too close to rank with confidence."]}, "run_times": {"this_property": ["r²SCAN relaxation in a fixed cell, 5 runs (12 atoms, 676 k-points, spin-polarised): from 25 s (1 step) to 56 s (3 steps) on 16 vCPUs (Intel Xeon), summing to 2.9 min."]}}